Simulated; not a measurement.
{"formula": "Rh4Pt5Cu", "space_group": "P4/mmm", "property": "plasma frequency and Fermi velocity", "method": {"name": "r²SCAN", "program": "The DFT code and BoltzTraP2 26.3.1", "known_error": "In our tests on 28 metals, its plasma frequencies missed the measured ones by 13% in the median and were mostly too high, most of all in the magnets Fe and FeSn, at 1.7 and 2.6 times the measured."}, "notes": ["BoltzTraP2 interpolated the bands from 6375 irreducible k-points. The sums over the Fermi surface are at 300 K, without spin–orbit coupling. The plasma frequency is Drude's, unscreened. All electrons are taken to have one mean free path λ, which isn't calculated. Correlations that make electrons heavier are left out.", "These are the figures of the magnetic order that is given, and can change much with that order.", "The remaining notes are on the crystal's structure and ground state.", "The magnetic orders were compared without spin–orbit coupling, which is strong on Rh, and can change which is lowest.", "r²SCAN can give a metal moments that are too large, or that the real one lacks, and can choose the wrong order."], "caution": "The crystal's structure or ground state is in some doubt; see the notes after the results.", "structure": {"cell": {"a": 2.739, "c": 19.146}, "sites": [["Rh", "2g", 0, 0, 0.1023], ["Rh", "2g", 0, 0, 0.3041], ["Pt", "1c", 0.5, 0.5, 0], ["Pt", "2h", 0.5, 0.5, 0.2033], ["Pt", "2h", 0.5, 0.5, 0.4055], ["Cu", "1b", 0, 0, 0.5]], "relaxed_in": "r²SCAN", "starting_structure": "a calculated one from the Alexandria database"}, "values": {"plasma_frequency_eV": 6.13, "rms_fermi_velocity_1e5_m_per_s": 4.36, "resistivity_times_mean_free_path_1e-16_ohm_m2": 6.43, "lowest_plasma_frequency_eV": 5.13, "highest_plasma_frequency_eV": 6.57, "resistivity_times_mean_free_path_along_best_axis_1e-16_ohm_m2": 5.39, "resistivity_times_mean_free_path_along_worst_axis_1e-16_ohm_m2": 10.5, "spin_polarisation_of_current_percent": 3}, "ground_state": {"method": "r²SCAN", "program": "dft", "energy_above_hull_meV_per_atom": 22, "magnetic_order": "ferrimagnetic", "kind_of_order_is_decided_in_this_method": false}, "notes_on_the_results": {"notes": ["The plasma frequency is 6.57 eV in the ab plane and 5.13 along c, with a root mean square of 6.13.", "The resistivity times λ is 5.39 × 10⁻¹⁶ Ω m² in the ab plane and 10.5 along c, with a harmonic mean of 6.43.", "The mean plasma frequency is 4.40 eV for the majority spin and 4.26 eV for the minority spin, which add in squares. In these sums the two spins have 0.56 and 0.53 states per eV and atom, with root-mean-square velocities of 4.37 and 4.35 × 10⁵ m/s. With one relaxation time, the current's spin polarisation is 3%, in favour of the majority spin.", "The remaining notes are on the crystal's structure and ground state.", "The magnetic order is undecided, since the lowest states are too close to rank with confidence."]}, "run_times": {"this_property": ["r²SCAN single point with band energies, 35 runs (10 atoms, 676 k-points, spin-polarised): from 22 s (bands at 77 k-points) to 47 s (bands at 320 k-points) on 16 vCPUs (AMD EPYC), summing to 18 min.", "BoltzTraP2, band interpolation and Boltzmann transport, 5 runs (10 atoms): from 12 s (44 bands, 77 irreducible k-points) to 69 s (45 bands, 2,380 irreducible k-points) on 4 vCPUs (AMD EPYC), summing to 2.3 min.", "BoltzTraP2, band interpolation and Boltzmann transport (10 atoms, 45 bands, 6,375 irreducible k-points): 3.9 min on 32 vCPUs (AMD EPYC).", "Together these used 7.1 vCPU-hours."]}}